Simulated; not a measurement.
{"formula": "ScPdSb", "space_group": "F-43m", "property": "barrier to an atom's migration", "of": {"atom": "Sc", "mechanism": "interstitial", "path": "the easiest"}, "method": {"name": "HSE06 in a supercell, on paths from nudged elastic bands in the learned potential PET-MAD", "program": "The DFT code, with UPET 0.3.1 and ASE 3.30 for the paths", "known_error": "In our tests on 21 barriers of charged defects in insulators, nearly all of them vacancies, HSE06 missed the measured one by 0.16 eV on average and was too low in 17, where r²SCAN missed by 0.13 eV; none of those defects was neutral."}, "notes": ["The barrier is the least energy, above the lowest form of one isolated interstitial, at which the hops that were found join into an endless path. The energy to make the interstitial, its binding to other defects, and zero-point motion are left out.", "The supercell has 48 atoms and repeats every 11.0 Å, with the crystal's lattice held. The supercell is neutral, but its interstitial may pass charge to the crystal's bands, and a real one may be charged. The lattice is r²SCAN's, and HSE06's own could give another barrier.", "The potential's own figures, the hops' lengths and the size corrections come from structures that the learned potential PET-MAD relaxed and DFT didn't. The potential was trained on r²SCAN.", "Each energy has its own size correction, for the strain between the defect and its periodic copies, which the potential finds in a cell of 192 atoms.", "HSE06 samples the supercell's whole zone with a mesh of 8 k-points.", "For such a defect a potential can be much farther from DFT than for a simple ion in a salt.", "Fixed settings of the search for hops, unless a run says otherwise: BFGS relaxes the defect's forms to 0.015 eV/Å or for 150 steps, whichever comes first. Each hop is first relaxed halfway along, in up to 5 of the roomiest ways past the atoms in between. Only hops that may bear on a barrier, and a few more, get a band, by one of those ways. Another way gets one only if its middle lies below that band's top, so a lower way can be missed. A band starts with 5 to 9 images between its ends, and has springs of 1 eV/Å² and the improved tangent. FIRE moves it to 0.3 eV/Å or for 25 steps, and then, with its top image climbing and looser limits for the others, to 0.04 eV/Å or for 80 steps. A band that passes a resting place is split there. A top image that hasn't settled is then moved on its own, by BFGS. A hop is given up if its ends relax to other places, if over 0.12 eV/Å is left on its top image, or if an atom jumps over 2.2 Å between images. In a larger cell BFGS relaxes each form and saddle to 0.01 eV/Å or for 110 steps, with a saddle kept from moving along its unstable mode, or along its band if none is found. It counts as lost there if its fastest atom's distance to one of its 4 nearest neighbours changes by over 0.3 Å. Any band still running 120 minutes into the search is stopped, and so is any relaxation at 180 minutes.", "Fixed settings of the denser bands in PET-MAD: up to 12 hops that still have no saddle, and may decide the easiest path or the barrier that was asked for, get such bands from two starts, and keep the lower. Those have 7 to 35 images between their ends, whatever number the run has set, and springs of 5 eV/Å². FIRE moves them whole for up to 250 steps, and only then do their top images climb, by BFGS. They are given up 220 minutes into the search, and in this potential the search's other two limits on time are 180 minutes longer than usual.", "Fixed settings of DFT's correction of a hop: it takes up to 10 quasi-Newton steps, which start from the potential's force constants and move no atom over 0.2 Å. They end once the next is predicted to change the energy by under 0.02 eV, or 0.06 after the last that is allowed, and that change is added. A saddle whose first forces reach 0.15 eV/Å (rms) is also tested by a step off it, if any step is left. HSE06 takes its own such steps after the semilocal functional's, from that one's geometry and force constants wherever it has settled the cell.", "The values leave out spin–orbit coupling."], "caution": "Some of these results are doubtful; see the notes after them.", "values": {"barrier_eV": 1.75, "path_crosses_the_crystal": "in all three directions", "hops_calculated_in_DFT": [{"between": "two like interstitial sites", "atoms_move_in_step": false, "atoms_move_by_Å": [2.75, 2.75], "saddle_above_the_lowest_form_eV": 1.75}], "neighbours_of_the_atom_that_moves_fastest_at_the_saddle": {"at_the_limiting_saddle": "3 Sb at 2.76 Å and 3 Pd at 2.81 Å", "nearest_other_atom_there": "Sc at 3.15 Å", "nearest_Sb_there_had_they_not_moved": "2.60 Å", "nearest_Sb_when_it_is_on_its_lattice_site": "6 at 3.17 Å"}, "size_correction_in_the_barrier_eV": -0.05, "by_the_learned_potential_alone": {"barrier_eV": 1.92, "energies_along_the_limiting_hop_without_size_correction_eV": [0.0, 0.47, 1.31, 1.79, 1.97, 1.96, 1.97, 1.76, 1.29, 0.48, 0.0]}}, "structure": {"cell": {"a": 6.342}, "sites": [["Sc", "4a", 0, 0, 0], ["Pd", "4c", 0.25, 0.25, 0.25], ["Sb", "4b", 0.5, 0.5, 0.5]], "relaxed_in": "r²SCAN", "starting_structure": "a calculated one from the Materials Project"}, "ground_state": {"method": "r²SCAN", "program": "dft", "energy_above_hull_meV_per_atom": 0, "magnetic_order": "none"}, "notes_on_the_results": {"notes": ["As the potential relaxes it, without DFT, the interstitial is at (0.25, 0.25, 0.75), with 4 Sb at 2.80 Å, 4 Sc at 2.95 Å and 6 Pd at 3.14 Å.", "For comparison, r²SCAN by the DFT code puts the limiting saddle 1.80 eV above the same form of the interstitial, with the same correction for the cell's size, where HSE06 has 1.75.", "With the interstitial at rest the supercell has a filled level that doesn't lie clearly below the crystal's conduction band, so the interstitial itself may be charged. A band's carriers are described poorly by so few k-points, which can shift the barrier.", "The supercell's net moment is 2.9 μB with the interstitial at rest, and 2.2 at the saddle, where the moving Sc has 0.6. Each was started from one pattern of spins, and other states of the spins or orbitals, which weren't searched, could shift the barrier.", "On the interstitial and the saddle as r²SCAN had relaxed them, HSE06 found forces of 0.07 and 0.06 eV/Å (rms), for which the change from relaxing, under 0.02 eV, was only estimated.", "In the supercell the potential has 1.97 eV for the saddle that limits its own easiest path, and on the same structures, with no atom moved, a second potential, PET-OMat, has 1.66 eV.", "The search follows a limited number of forms and hops, and can miss a lower path. Of 2 candidate hops, 1 was followed to a saddle. The search dropped 1 of the 2 beforehand, for lying over about 5 eV halfway or for sliding to another resting place.", "The remaining notes are on the crystal's structure and ground state.", "Without spin–orbit coupling, a narrow gap in r²SCAN of a compound of Sb, Te, Hg or Tl can be too wide as well as too narrow."]}, "run_times": {"this_property": ["HSE06 single point (3 atoms, 5×5×5 k-mesh): 6 s on 16 vCPUs (AMD EPYC).", "HSE06 single point, 2 runs (49 atoms, 2×2×2 k-mesh, spin-polarised): 1.7 to 2.7 min each on 32 vCPUs (AMD EPYC).", "r²SCAN single point, 3 runs: from 4 s (3 atoms, 5×5×5 k-mesh) to 51 s (49 atoms, 2×2×2 k-mesh, spin-polarised) on 4 vCPUs (AMD EPYC), summing to 1.7 min.", "r²SCAN single point, 3 runs (49 atoms, 2×2×2 k-mesh, spin-polarised): 37 to 52 s each on 16 vCPUs (AMD EPYC), summing to 2.1 min.", "The learned potential PET-MAD, relaxations and nudged elastic bands for an interstitial's hops, then single points of the smaller cell in PET-OMat (49 atoms, at least 1 path, minima and saddles relaxed again with 193 atoms): 86 s on 16 vCPUs (Intel Xeon).", "The learned potential PET-MAD, finite-difference Hessian to precondition DFT's steps, 2 runs (49 atoms): 26 to 32 s each on 4 vCPUs (AMD EPYC).", "Together these used 3.5 vCPU-hours."]}}